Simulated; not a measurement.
{"formula": "MnGaF5·2H2O", "space_group": "Imma", "property": "magnetic ground state among collinear orders", "method": {"name": "r²SCAN+U (U = 1.7 eV on Mn)", "program": "dft", "known_error": "On oxides and halides with a U in our tests, it told rightly whether a magnet has a net moment or is an antiferromagnet in 158 of 184, missed measured ordered moments by 0.3 μB on average, and gave an order to 10 of 11 that really have none. Its competing phases and elements may have used one too. Put on one zero, their energies agreed within 0.13 meV per atom in nine of ten, but about one magnetic run in fifty ended in another state."}, "notes": ["The moments are spins alone, and a site's is that within a sphere whose radius is about 0.4 of its atom's shortest bond.", "In our tests on five chlorides and bromides, the gap in r²SCAN with a U was up to 1.5 eV too narrow. We have tested no fluoride, whose gap may be several eV too narrow."], "caution": "Some of these results are doubtful; see the notes after them.", "structure": {"cell": {"a": 7.515, "b": 10.771, "c": 6.6}, "sites": [["Mn", "4a", 0, 0, 0], ["Ga", "4c", 0.25, 0.25, 0.25], ["O", "8h", 0, 0.072, 0.6971], ["H", "16j", 0.1031, 0.0928, 0.6149], ["F", "4e", 0, 0.25, 0.3152], ["F", "16j", 0.2145, 0.1263, 0.0535]], "relaxed_in": "r²SCAN+U (U = 1.7 eV on Mn)", "starting_structure": "a calculated one from the Materials Project"}, "values": {"magnetic_order": "antiferromagnetic", "kind_of_order_is_decided_in_this_method": true, "net_moment_μB_per_formula_unit": 0.0, "site_moments_μB": {"Mn": [4.29, -4.29]}, "list_of_orders": [{"order": "the ground state's order (spins opposed in all of the Mn–Mn pairs at 5.00 Å and all at 5.39 Å)", "energy_meV_per_magnetic_atom": -0.8}, {"order": "spins opposed in half of the Mn–Mn pairs at 5.00 Å and all at 5.39 Å", "energy_meV_per_magnetic_atom": -0.6}, {"order": "spins opposed in all of the Mn–Mn pairs at 5.00 Å and none at 5.39 Å", "energy_meV_per_magnetic_atom": -0.4}, {"order": "spins opposed in half of the Mn–Mn pairs at 5.00 Å and half at 5.39 Å", "energy_meV_per_magnetic_atom": -0.4}, {"order": "parallel spins", "energy_meV_per_magnetic_atom": 0}]}, "ground_state": {"method": "r²SCAN+U", "program": "dft", "energy_above_hull_meV_per_atom": 0}, "notes_on_the_results": {"notes": ["By their coarse meshes of k-points, the list's energies can be several meV off.", "The lowest orders that were compared lie within 1 meV per magnetic atom of each other, so in this method the crystal would order only below about 10 K, if at all, unless other pairs of spins couple more strongly.", "Spins are opposed in all of the Mn–Mn pairs at 5.00 Å and in all at 5.39 Å. The spins form alternating (110) layers, 3.1 Å apart.", "This is the lowest state found from seven collinear starts. The list's distances and energies, per Mn, are from rougher runs with fewer k-points, on the structure relaxed from parallel spins. With the full k-points, and relaxed only where that promised a gain, this state lies 0.8 meV per Mn below parallel spins. Relaxing this order promised next to no gain, so its structure is the one to which the parallel start relaxed. The list leaves out further states, from −0.4 up."]}}